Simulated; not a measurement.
{"subject": "Diffusion of N along the coincidence interface of Cu(111) with Ta-terminated trigonal Ta2N(0001)", "series": ["Solutes and the host's own atoms diffusing along the coincidence interface of Cu(111) with Ta-terminated trigonal Ta2N(0001), in which the moving element changes", "Diffusion of N along interfaces of Cu (fcc), in which the liner or cap changes"], "method": "Plane-wave PAW r²SCAN in our DFT code, at a cutoff of 510 eV, with no spin–orbit coupling, zero-point energy, tunnelling or entropy. The periodic cell has 145 sites and one defect, 9.1 Å from its images. Its size is fixed, as are the atoms at its second interface, 14.7 Å away through the Cu and 9.8 Å on the other side. The perfect crystal's cell has 108 sites, and meshes that are about as dense. A learned potential proposed the defect's forms and the hops between them, some of several atoms at once, from 4.5 Å into the Cu, where heights are negative, to 1.0 Å beyond the interface. The guest wasn't tried on the sites of the Ta2N or inside that, where it may lie lower. An optimiser of ours then relaxed on r²SCAN's forces the forms that might be lowest, and the forms and saddles of the lowest routes, aiming at 0.03 eV/Å, on 6 k-points and with a Gaussian smearing of 0.25 eV. Those runs had no spin. Hops in which atoms pass from site to site in a ring round the cell were left out. Each relaxed hop was traced from end to end, in steps that move no atom by more than about 1 Å, so a short one may have no points but its ends and its top. No frequencies were calculated. Each energy is a single point on 34 k-points, with a search for lower electronic states, extrapolated from a smearing of 0.15 eV. There the program solves a few k-points and interpolates to the rest, and the search's trials take a coarser mesh. The other methods are such single points on r²SCAN's deciding structures, on 34 k-points, scaled to their own volume of Cu: PBEsol (480 eV, lengths × 0.9964) and RPBE (480 eV, lengths × 1.0269). Lengths, charges and moments are r²SCAN's. A route is a chain of hops that carries N on without end, at least partly along the named direction, and its migration barrier is its highest point over that defect's lowest form. Each activation energy counts from the lowest state in its own cell, so where the interface binds the mover it can have a higher one than the crystal and still carry more. An activation energy adds the cost of forming that defect from the lowest state of N in the same cell, with the host's atoms taken from or given to the perfect crystal. N was made to travel only as an interstitial.", "known_errors": "In random cases without a gap, a second search, twice as hard and on another potential, changed the easiest direction's value by 0.03 eV on average (2% of the mean value), and by over 0.1 eV in 4 of 32, and the other direction's by 0.02 eV on average (1% of the mean value), and by over 0.1 eV in 3 of 32. In tests, mostly of metals' grain boundaries, a new search in a cell of about twice the area changed the easiest direction's value by 0.15 eV on average (8% of the mean value), and by over 0.1 eV in 7 of 12, and the other direction's by 0.13 eV on average (6% of the mean value), and by over 0.1 eV in 3 of 11. One ordered boundary or interface at 0 K isn't a real one, which is more disordered and has many routes.", "lab_check": "This sort missed its lab check, of activation energies along wires' interfaces. Differences between liners or caps were off by 0.39 eV, or 128% of their measured size. Real liners and caps are often amorphous, and ours are crystals.", "clean_interface": {"method": "r²SCAN", "surface_cells_of_wire_and_partner": [13, 9], "angle_between_their_shortest_lattice_vectors_deg": 13.9, "wire_strain_percent": 0, "partner_principal_strains_percent": [-1.2, -1.2], "wire_thickness_A": 14.7, "partner_thickness_A": 9.8, "wire_atoms_in_a_full_layer": 13, "wire_atoms_added_at_the_interface": 0, "wires_outer_layers": [{"atoms": 13, "spacing_from_the_partners_first_layer_A": 2.23}], "pairs_across_the_interface": {"Cu-N": {"shortest_A": 3.5}, "Cu-Ta": {"shortest_A": 2.48, "within_3.62_A": {"pairs_per_nm2": 51.4, "mean_A": 2.85}}}, "work_of_separation_J_m2": 3.96, "work_of_parting_one_layer_within_the_wire_J_m2": 2.92, "found_by": "learned potentials' searches over translations and the number of the wire's atoms, with the lowest forms relaxed in r²SCAN. The orientation and termination were chosen, and the interface was kept sharp."}, "doubts": ["Some of these results are doubtful; see the notes after them."], "in_the_perfect_crystal": [{"defect": "N on a site", "searched": {"PET-MAD": {"starts": 5, "forms": 1}, "r²SCAN": {"forms": 1}}, "forms": [{"form": "A", "N": {"neighbours_A": {"Cu": [1.88, 1.89, 1.89, 1.89, 1.98]}, "next_atom_beyond_those_A": 3.03, "Voronoi_volume_A3": 9.6, "from_the_nearest_Cu_site_A": 1.63, "Bader_charge_e": -1.16}, "over_the_lowest_form_eV": {"r²SCAN": 0.0}}], "lowest_form_over_the_lowest_state_of_N_here_eV": {"r²SCAN": 0.8, "PBEsol": 0.87, "RPBE": 0.69}}, {"defect": "N as an interstitial", "searched": {"PET-MAD": {"starts": 23, "forms": 2, "paths": 8}, "r²SCAN": {"forms": 2, "paths": 1, "further_tops_looked_at": 3}}, "forms": [{"form": "A", "N": {"neighbours_A": {"Cu": [1.91, 1.91, 1.91, 1.91, 1.91, 1.92]}, "next_atom_beyond_those_A": 3.14, "Voronoi_volume_A3": 7.0, "Bader_charge_e": -1.26}, "over_the_lowest_form_eV": {"r²SCAN": 0.0}}, {"form": "B", "N": {"neighbours_A": {"Cu": [1.81, 1.81, 1.81, 1.82]}, "next_atom_beyond_those_A": 2.98, "Voronoi_volume_A3": 8.7, "Bader_charge_e": -1.09}, "over_the_lowest_form_eV": {"r²SCAN": 1.08}}], "lowest_form_over_the_lowest_state_of_N_here_eV": {"r²SCAN": 0.0, "PBEsol": 0.0, "RPBE": 0.0}, "main_hops": [{"hop": 1, "between_forms": ["A", "B"], "atoms_that_move_A": [["N", 1.55]], "N_at_the_top": {"neighbours_A": {"Cu": [1.81, 1.81, 1.81, 1.82]}, "next_atom_beyond_those_A": 2.98, "Voronoi_volume_A3": 8.7, "Bader_charge_e": -1.09}, "top": "Its higher end, as no barrier was found between the two.", "top_over_its_two_ends_eV": {"r²SCAN": [1.08, 0.0]}, "top_over_the_lowest_form_eV": {"r²SCAN": 1.08}}], "lowest_route_in_any_direction": {"hops_in_a_repeat": 2, "repeat_A": 2.53, "highest_hop": 1, "migration_barrier_eV": {"r²SCAN": 1.08, "PBEsol": 1.08, "RPBE": 0.86}}}], "at_the_interface": [{"defect": "N on a site", "searched": {"PET-MAD": {"starts": 26, "forms": 10}, "r²SCAN": {"forms": 2}}, "forms": [{"form": "A", "N": {"height_A": -0.11, "neighbours_A": {"Cu": [1.97, 2.01], "Ta": [2.03, 2.08, 2.11]}, "next_atom_beyond_those_A": 2.57, "Voronoi_volume_A3": 10.8, "from_the_nearest_Cu_site_A": 1.28, "Bader_charge_e": -1.49}, "over_the_lowest_form_eV": {"r²SCAN": 0.0}}], "lowest_form_over_the_lowest_state_of_N_here_eV": {"r²SCAN": 0.27, "PBEsol": 0.39, "RPBE": 0.31}}, {"defect": "N as an interstitial", "searched": {"PET-MAD": {"starts": 106, "forms": 25, "paths": 89}, "r²SCAN": {"forms": 7, "paths": 7, "further_tops_looked_at": 6}}, "forms": [{"form": "A", "N": {"height_A": -0.08, "neighbours_A": {"Cu": [1.97, 2.05, 2.06], "Ta": [2.07, 2.08, 2.11]}, "next_atom_beyond_those_A": 2.56, "Voronoi_volume_A3": 9.1, "Bader_charge_e": -1.51}, "atoms_between_sites": ["Cu", "N"], "over_the_lowest_form_eV": {"r²SCAN": 0.0}}, {"form": "B", "N": {"height_A": 0.02, "neighbours_A": {"Cu": [1.92, 1.96, 2.15], "Ta": [2.04, 2.05, 2.07], "N": [2.52]}, "next_atom_beyond_those_A": 3.11, "Voronoi_volume_A3": 8.3, "Bader_charge_e": -1.56}, "over_the_lowest_form_eV": {"r²SCAN": 0.23}}, {"form": "C", "N": {"height_A": 0.12, "neighbours_A": {"Cu": [1.95, 1.97, 2.2], "Ta": [2.05, 2.05, 2.08]}, "next_atom_beyond_those_A": 2.84, "Voronoi_volume_A3": 8.7, "Bader_charge_e": -1.62}, "over_the_lowest_form_eV": {"r²SCAN": 0.55}}, {"form": "D", "N": {"height_A": 0.02, "neighbours_A": {"Cu": [1.9, 1.98, 2.17], "Ta": [2.02, 2.06, 2.08], "N": [2.52]}, "next_atom_beyond_those_A": 3.07, "Voronoi_volume_A3": 8.4, "Bader_charge_e": -1.55}, "atoms_between_sites": ["Cu", "Cu", "Cu", "Cu", "Cu", "N"], "host_atoms_well_off_their_sites": 5, "over_the_lowest_form_eV": {"r²SCAN": 0.59}}, {"form": "E", "N": {"height_A": 0.19, "neighbours_A": {"Cu": [1.93, 2.05], "Ta": [2.0, 2.01, 2.12]}, "next_atom_beyond_those_A": 2.6, "Voronoi_volume_A3": 9.3, "Bader_charge_e": -1.57}, "atoms_between_sites": ["Cu", "Cu", "Cu", "Cu", "Cu", "N"], "host_atoms_well_off_their_sites": 5, "over_the_lowest_form_eV": {"r²SCAN": 0.86}}], "lowest_form_over_the_lowest_state_of_N_here_eV": {"r²SCAN": 0.0, "PBEsol": 0.0, "RPBE": 0.0}, "main_hops": [{"hop": 1, "between_forms": ["A", "C"], "atoms_that_move_A": [["N", 1.9]], "N_at_the_top": {"height_A": -0.04, "neighbours_A": {"Cu": [1.9, 2.02, 2.16], "Ta": [1.97, 2.02]}, "next_atom_beyond_those_A": 2.64, "Voronoi_volume_A3": 9.4, "Bader_charge_e": -1.5}, "top_over_its_two_ends_eV": {"r²SCAN": [1.06, 0.51]}, "top_over_the_lowest_form_eV": {"r²SCAN": 1.06}}, {"hop": 2, "between_forms": ["C", "D"], "atoms_that_move_A": [["N", 1.62], ["Cu", 0.91], ["Cu", 0.88], ["Cu", 0.87], ["Cu", 0.86], ["Cu", 0.83]], "N_at_the_top": {"height_A": -0.06, "neighbours_A": {"Cu": [1.96, 1.96, 2.06], "Ta": [1.99, 2.01]}, "next_atom_beyond_those_A": 2.65, "Voronoi_volume_A3": 9.3, "Bader_charge_e": -1.49}, "top_over_its_two_ends_eV": {"r²SCAN": [0.52, 0.48]}, "top_over_the_lowest_form_eV": {"r²SCAN": 1.07}}, {"hop": 3, "between_forms": ["E", "B"], "atoms_that_move_A": [["N", 1.48], ["Cu", 0.86], ["Cu", 0.83], ["Cu", 0.81]], "N_at_the_top": {"height_A": -0.01, "neighbours_A": {"Cu": [1.96, 1.96, 2.11], "Ta": [1.98, 2.01]}, "next_atom_beyond_those_A": 2.65, "Voronoi_volume_A3": 9.3, "Bader_charge_e": -1.51}, "top_over_its_two_ends_eV": {"r²SCAN": [0.27, 0.9]}, "top_over_the_lowest_form_eV": {"r²SCAN": 1.13}}, {"hop": 4, "between_forms": ["E", "D"], "atoms_that_move_A": [["N", 1.79], ["Cu", 1.58], ["Cu", 1.38], ["Cu", 1.33], ["Cu", 1.26], ["Cu", 1.18], ["Cu", 1.15], ["Cu", 1.1], ["Cu", 1.09], ["Cu", 1.05], ["Cu", 0.97], ["Cu", 0.93], ["Cu", 0.91], ["Cu", 0.91], ["Cu", 0.91], ["Cu", 0.89], ["Cu", 0.89], ["Cu", 0.85], ["Cu", 0.82], ["Cu", 0.82], ["Cu", 0.81], ["Cu", 0.81]], "N_at_the_top": {"height_A": -0.06, "neighbours_A": {"Cu": [1.94, 1.99, 2.02], "Ta": [2.0, 2.0]}, "next_atom_beyond_those_A": 2.66, "Voronoi_volume_A3": 9.3, "Bader_charge_e": -1.5}, "top_over_its_two_ends_eV": {"r²SCAN": [0.4, 0.67]}, "top_over_the_lowest_form_eV": {"r²SCAN": 1.26}}], "lowest_route_along_[-101]": {"hops_in_a_repeat": 8, "repeat_A": {"[-101]": 6.32, "[1-21]": 6.57}, "highest_hop": 4, "migration_barrier_eV": {"r²SCAN": 1.26, "PBEsol": 1.25, "RPBE": 1.06}}, "lowest_route_along_[1-21]": {"hops_in_a_repeat": 8, "repeat_A": {"[-101]": 6.32, "[1-21]": 6.57}, "highest_hop": 4, "migration_barrier_eV": {"r²SCAN": 1.26, "PBEsol": 1.25, "RPBE": 1.06}}}], "result": {"in the perfect crystal": {"carried_in_r²SCAN_by": "N as an interstitial", "activation_energy_eV": {"r²SCAN": 1.08, "PBEsol": 1.08, "RPBE": 0.86}}, "along [-101]": {"carried_in_r²SCAN_by": "N as an interstitial", "activation_energy_eV": {"r²SCAN": 1.26, "PBEsol": 1.25, "RPBE": 1.06}}, "along [1-21]": {"carried_in_r²SCAN_by": "N as an interstitial", "activation_energy_eV": {"r²SCAN": 1.26, "PBEsol": 1.25, "RPBE": 1.06}}, "segregation_energy_eV_negative_if_bound": {"r²SCAN": -2.63, "PBEsol": -2.56, "RPBE": -2.47}, "easiest_top_over_the_lowest_state_in_the_perfect_crystal_eV": {"r²SCAN": -1.37, "PBEsol": -1.31, "RPBE": -1.41}, "easiest_direction_less_the_perfect_crystal_eV": {"r²SCAN": 0.18, "PBEsol": 0.17, "RPBE": 0.2}, "agreement": "The methods agree on the sign. In r²SCAN, PBEsol and RPBE the activation energy is higher along the interface. They span 0.03 eV, or 15% of the largest.", "with_the_segregation_energy_counted": {"about": "That difference plus the segregation energy is the change in the activation energy of the flux of N, while it's dilute and in equilibrium with the perfect crystal. A strongly bound one soon fills its sites, and then gains less.", "easiest_direction_less_the_perfect_crystal_eV": {"r²SCAN": -2.45, "PBEsol": -2.39, "RPBE": -2.27}, "agreement": "The methods agree on the sign. In r²SCAN, PBEsol and RPBE that flux has a lower activation energy along the interface. They span 0.18 eV, or 7% of the largest."}, "second_code": "On the same structures and the relaxations' k-points, r²SCAN gives the easiest route a migration barrier of 1.22 eV in our DFT code and 1.23 eV in VASP, 0% apart.", "log10_rates": {"about": "The common logarithm of (kT/h) exp(−E/kT), per second, with that activation energy as E. The prefactor is assumed, and entropies and correlation are left out, so it may be off by a few powers of ten.", "at_100_C": {"easiest direction": {"r²SCAN": -4.1, "PBEsol": -4.0, "RPBE": -1.4, "spread": 2.7}, "perfect crystal": {"r²SCAN": -1.7, "PBEsol": -1.7, "RPBE": 1.3, "spread": 3.0}}, "at_400_C": {"easiest direction": {"r²SCAN": 3.7, "PBEsol": 3.8, "RPBE": 5.2, "spread": 1.5}, "perfect crystal": {"r²SCAN": 5.1, "PBEsol": 5.1, "RPBE": 6.7, "spread": 1.6}}}}, "structures": {"of": "N as an interstitial, at the interface, relaxed in r²SCAN", "cell_A": [[8.849, 2.1896, 0.0], [-6.3207, 6.5687, 0.0], [0.0, 0.0, 24.4581]], "interface_at_z_A": 12.23, "symbols": "Cu Cu Cu Cu Cu Cu Cu Cu Cu Cu Cu Cu Cu N N N N N N N N N Ta Ta Ta Ta Ta Ta Ta Ta Ta Cu Cu Cu Cu Cu Cu Cu Cu Cu Cu Cu Cu Cu Cu Cu Cu Cu Cu Cu Cu Cu Cu Cu Cu Cu Cu Cu Cu Cu Cu Cu Cu Cu Cu Cu Cu Cu Cu Cu Cu Cu Cu Cu Cu Cu Cu Cu Cu Cu Cu Cu Cu Cu Cu Cu Cu Cu Cu Cu Cu Cu Cu Cu Cu Cu Cu Cu Cu Cu Cu Cu Cu Cu Cu Cu Cu Cu Cu Ta Ta Ta Ta Ta Ta Ta Ta Ta N N N N N N N N N Ta Ta Ta Ta Ta Ta Ta Ta Ta Ta Ta Ta Ta Ta Ta Ta Ta Ta N", "lowest_form_A": [[5.65, 5.27, 23.28], [-4.49, 5.15, 23.07], [0.28, 0.52, 23.12], [-0.79, 2.68, 23.28], [-1.87, 5.09, 23.12], [-3.38, 7.3, 23.03], [1.64, 2.77, 23.07], [0.53, 4.94, 23.03], [-0.96, 7.4, 23.07], [4.1, 3.13, 23.12], [3.03, 5.29, 23.03], [1.48, 7.28, 23.03], [6.5, 2.99, 23.28], [1.26, 7.54, 19.55], [5.49, 3.16, 19.59], [-1.69, 6.8, 19.56], [3.37, 5.35, 19.55], [2.53, 2.43, 19.56], [-4.65, 6.08, 19.56], [0.41, 4.61, 19.55], [-0.44, 1.72, 19.59], [-2.54, 3.87, 19.59], [0.0, 6.32, 20.85], [4.21, 1.93, 20.85], [-2.97, 5.6, 20.85], [2.1, 4.14, 20.85], [1.27, 1.22, 20.85], [2.94, 7.04, 20.85], [-0.84, 3.46, 20.9], [7.21, 2.64, 20.9], [5.0, 4.84, 20.9], [6.78, 4.4, 0.87], [-3.31, 4.47, 0.8], [-4.59, 6.61, 0.7], [0.51, 2.16, 0.79], [-0.76, 4.35, 0.74], [-2.08, 6.59, 0.71], [3.0, 2.21, 0.71], [1.78, 4.39, 0.67], [0.43, 6.55, 0.68], [5.45, 2.2, 0.81], [4.28, 4.46, 0.76], [2.98, 6.65, 0.67], [7.98, 2.2, 0.75], [-0.75, 1.5, 2.82], [-2.03, 3.71, 2.83], [-3.3, 5.9, 2.81], [1.78, 1.51, 2.8], [0.52, 3.7, 2.79], [-0.76, 5.88, 2.77], [4.28, 1.49, 2.81], [3.03, 3.7, 2.79], [1.77, 5.88, 2.75], [0.5, 8.05, 2.79], [5.54, 3.69, 2.84], [4.28, 5.9, 2.81], [3.03, 8.08, 2.77], [-1.99, 5.17, 4.84], [-3.26, 7.37, 4.86], [1.8, 3.0, 4.86], [0.55, 5.18, 4.84], [-0.72, 7.36, 4.83], [4.32, 2.99, 4.86], [3.06, 5.18, 4.88], [1.82, 7.36, 4.84], [6.87, 2.98, 4.84], [5.59, 5.16, 4.87], [-4.52, 5.17, 4.86], [0.55, 0.8, 4.85], [-0.72, 2.98, 4.85], [-0.68, 4.44, 6.88], [-1.95, 6.65, 6.85], [3.1, 2.3, 6.9], [1.84, 4.47, 6.98], [0.59, 6.65, 6.88], [5.66, 2.29, 6.86], [4.37, 4.47, 6.96], [3.1, 6.66, 6.97], [8.18, 2.29, 6.9], [6.91, 4.45, 6.91], [-3.22, 4.45, 6.9], [-4.5, 6.66, 6.89], [0.57, 2.28, 6.92], [0.62, 3.71, 9.05], [-0.65, 5.87, 8.86], [4.46, 1.6, 8.83], [3.19, 3.77, 9.04], [1.85, 5.93, 9.07], [0.66, 8.15, 8.91], [5.72, 3.77, 8.99], [4.39, 5.99, 9.06], [3.11, 8.18, 9.02], [-0.65, 1.58, 9.03], [-1.93, 3.72, 8.94], [-3.22, 5.96, 8.86], [1.87, 1.6, 8.93], [2.13, 3.08, 11.16], [0.61, 5.06, 11.14], [-0.5, 7.3, 10.76], [4.66, 3.03, 11.06], [3.21, 5.28, 11.22], [1.88, 7.36, 11.16], [7.08, 2.95, 11.15], [5.64, 5.3, 11.14], [-4.52, 5.46, 11.09], [0.74, 1.08, 11.14], [-0.74, 3.05, 11.16], [-2.03, 5.2, 10.83], [-3.08, 7.53, 10.76], [5.82, 1.42, 13.29], [3.72, 3.65, 13.37], [-3.43, 7.26, 13.3], [1.65, 5.83, 13.4], [0.78, 2.92, 13.37], [2.48, 8.72, 13.37], [-1.3, 5.11, 13.32], [6.68, 4.35, 13.38], [4.58, 6.51, 13.38], [1.19, 7.54, 14.67], [5.43, 3.12, 14.65], [-1.73, 6.8, 14.71], [3.33, 5.34, 14.68], [2.49, 2.39, 14.66], [-4.66, 6.07, 14.66], [0.36, 4.61, 14.68], [-0.47, 1.68, 14.66], [-2.55, 3.89, 14.66], [-0.03, 6.31, 15.97], [4.17, 1.94, 15.96], [-2.99, 5.58, 15.96], [2.07, 4.12, 15.94], [1.22, 1.2, 15.94], [2.91, 7.04, 15.94], [-0.88, 3.39, 15.95], [7.12, 2.67, 15.94], [5.02, 4.86, 15.94], [5.89, 1.46, 18.3], [3.79, 3.64, 18.29], [-3.38, 7.29, 18.29], [1.68, 5.83, 18.29], [0.83, 2.91, 18.29], [8.84, 2.19, 18.29], [-1.28, 5.1, 18.3], [6.73, 4.37, 18.31], [4.63, 6.56, 18.29], [-1.78, 6.76, 12.15]], "top_of_the_easiest_route_A": [[5.65, 5.27, 23.28], [-4.49, 5.15, 23.07], [0.28, 0.52, 23.12], [-0.79, 2.68, 23.28], [-1.87, 5.09, 23.12], [-3.38, 7.3, 23.03], [1.64, 2.77, 23.07], [0.53, 4.94, 23.03], [-0.96, 7.4, 23.07], [4.1, 3.13, 23.12], [3.03, 5.29, 23.03], [1.48, 7.28, 23.03], [6.5, 2.99, 23.28], [1.26, 7.54, 19.55], [5.49, 3.16, 19.59], [-1.69, 6.8, 19.56], [3.37, 5.35, 19.55], [2.53, 2.43, 19.56], [-4.65, 6.08, 19.56], [0.41, 4.61, 19.55], [-0.44, 1.72, 19.59], [-2.54, 3.87, 19.59], [0.0, 6.32, 20.85], [4.21, 1.93, 20.85], [-2.97, 5.6, 20.85], [2.1, 4.14, 20.85], [1.27, 1.22, 20.85], [2.94, 7.04, 20.85], [-0.84, 3.46, 20.9], [7.21, 2.64, 20.9], [5.0, 4.84, 20.9], [6.65, 4.3, 0.88], [-3.45, 4.36, 0.82], [-4.72, 6.49, 0.72], [0.38, 2.05, 0.81], [-0.9, 4.24, 0.76], [-2.22, 6.48, 0.71], [2.87, 2.1, 0.7], [1.64, 4.28, 0.67], [0.28, 6.44, 0.65], [5.31, 2.1, 0.78], [4.14, 4.36, 0.74], [2.83, 6.54, 0.67], [7.85, 2.1, 0.74], [-0.99, 1.3, 2.84], [-2.28, 3.52, 2.86], [-3.54, 5.7, 2.84], [1.55, 1.3, 2.82], [0.27, 3.49, 2.81], [-1.01, 5.68, 2.79], [4.04, 1.29, 2.8], [2.79, 3.49, 2.76], [1.51, 5.68, 2.73], [0.24, 7.86, 2.77], [5.3, 3.5, 2.82], [4.03, 5.7, 2.79], [2.78, 7.88, 2.77], [-2.34, 4.89, 4.91], [-3.59, 7.08, 4.89], [1.45, 2.7, 4.86], [0.18, 4.88, 4.86], [-1.08, 7.07, 4.87], [3.97, 2.7, 4.85], [2.7, 4.88, 4.82], [1.44, 7.06, 4.81], [6.5, 2.69, 4.84], [5.22, 4.89, 4.85], [-4.87, 4.88, 4.85], [0.2, 0.5, 4.85], [-1.08, 2.7, 4.88], [-1.14, 4.08, 6.97], [-2.4, 6.27, 6.99], [2.65, 1.9, 6.94], [1.38, 4.09, 6.92], [0.11, 6.27, 6.93], [5.15, 1.9, 6.9], [3.88, 4.09, 6.89], [2.64, 6.26, 6.87], [7.68, 1.89, 6.85], [6.4, 4.1, 6.88], [-3.68, 4.07, 6.93], [-4.93, 6.25, 6.89], [0.12, 1.9, 6.89], [0.12, 3.29, 8.98], [-1.19, 5.46, 9.09], [3.8, 1.06, 9.05], [2.6, 3.28, 8.99], [1.33, 5.48, 9.01], [-0.02, 7.71, 8.93], [5.04, 3.32, 8.95], [3.82, 5.47, 8.98], [2.54, 7.65, 8.88], [-1.26, 1.15, 8.84], [-2.47, 3.27, 9.02], [-3.75, 5.4, 9.0], [1.33, 1.05, 8.9], [1.42, 2.29, 11.0], [0.1, 4.68, 11.17], [-1.48, 6.78, 11.2], [3.81, 2.4, 11.14], [2.5, 4.55, 11.16], [1.01, 6.89, 10.96], [6.22, 2.75, 10.92], [4.98, 4.76, 11.16], [-5.38, 4.57, 11.06], [-0.09, 0.37, 10.76], [-1.07, 2.61, 11.02], [-2.56, 4.58, 11.16], [-4.03, 6.57, 11.09], [5.88, 1.52, 13.34], [3.83, 3.73, 13.39], [-3.29, 7.42, 13.36], [1.71, 5.91, 13.36], [0.84, 3.04, 13.34], [2.71, 8.87, 13.33], [-1.22, 5.2, 13.38], [6.74, 4.51, 13.34], [4.69, 6.66, 13.35], [1.31, 7.6, 14.68], [5.53, 3.2, 14.65], [-1.66, 6.86, 14.71], [3.41, 5.44, 14.66], [2.54, 2.5, 14.66], [-4.57, 6.14, 14.69], [0.44, 4.7, 14.68], [-0.4, 1.74, 14.64], [-2.49, 3.94, 14.67], [0.02, 6.37, 15.98], [4.24, 2.0, 15.95], [-2.92, 5.64, 15.94], [2.14, 4.19, 15.93], [1.29, 1.27, 15.94], [2.99, 7.1, 15.97], [-0.82, 3.44, 15.94], [7.19, 2.72, 15.94], [5.08, 4.91, 15.94], [5.9, 1.47, 18.3], [3.8, 3.65, 18.29], [-3.37, 7.3, 18.29], [1.69, 5.84, 18.29], [0.84, 2.92, 18.3], [8.85, 2.2, 18.3], [-1.27, 5.11, 18.3], [6.74, 4.38, 18.31], [4.64, 6.56, 18.3], [7.45, 1.91, 12.16]]}, "notes_on_the_results": {"doubts": ["For N as an interstitial, at the interface: at its highest point in either direction the two sides have sheared by 0.6 Å, which one defect couldn't do to a wide interface, so that barrier may depend on the cell's width.", "For N as an interstitial, at the interface: its lowest form also has Cu of the clean cell over 0.7 Å from any site, as when the guest pushes an atom aside or takes its place, or the other material flexes.", "For N as an interstitial, at the interface: its highest hop along [-101] moves 22 atoms at once, by 23.4 Å in all, in a cell only 9.1 Å wide, so its barrier may depend on that width.", "For N as an interstitial, at the interface: its highest hop along [1-21] moves 22 atoms at once, by 23.4 Å in all, in a cell only 9.1 Å wide, so its barrier may depend on that width."]}, "run_times": ["search for forms and paths on the learned potential PET-MAD, 15 runs (108 to 146 atoms): 2 to 780 s each on 8 vCPUs (AMD EPYC, Intel Xeon).", "search for forms and paths on the learned potential PET-MAD (146 atoms): 2,668 s on 16 vCPUs (AMD EPYC).", "force constants on the learned potential PET-MAD, from which DFT's optimiser starts, 6 runs (145 to 146 atoms): 58 to 207 s each on 8 vCPUs (AMD EPYC, Intel Xeon).", "r²SCAN relaxations of forms, paths and saddles in our DFT code, 10 runs (145 to 146 atoms): 14 to 179 s each on one H100.", "r²SCAN single point, with a search for lower electronic states, in our DFT code, 15 runs (108 to 146 atoms): 39 to 62 s each on one H100.", "PBEsol stresses of the perfect crystal, for its lattice, in our DFT code (1 atoms): 4 s on 16 vCPUs (AMD EPYC).", "PBEsol single point, with a search for lower electronic states, in our DFT code, 8 runs (108 to 146 atoms): 23 to 35 s each on one H100.", "RPBE stresses of the perfect crystal, for its lattice, in our DFT code (1 atoms): 5 s on 16 vCPUs (AMD EPYC).", "RPBE single point, with a search for lower electronic states, in our DFT code, 7 runs (108 to 146 atoms): 25 to 41 s each on one H100.", "RPBE single point, with a search for lower electronic states, in our DFT code (145 atoms): 35 s on one H200.", "r²SCAN relaxations of forms, paths and saddles in our DFT code, 5 runs (108 to 109 atoms): 190 to 2,265 s each on 8 vCPUs (AMD EPYC 9755).", "r²SCAN single point, with a search for lower electronic states, in our DFT code (108 atoms): 481 s on 16 vCPUs (AMD EPYC)."]}